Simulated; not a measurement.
{"formula": "Cs2NaGeSb2", "space_group": "Ibam", "property": "plasma frequency and Fermi velocity", "method": {"name": "r²SCAN+rVV10", "program": "The DFT code and BoltzTraP2 26.3.1", "known_error": "In our tests on 28 metals, its plasma frequencies missed the measured ones by 13% in the median and were mostly too high, most of all in the magnets Fe and FeSn, at 1.7 and 2.6 times the measured."}, "notes": ["BoltzTraP2 interpolated the bands from 1352 irreducible k-points. The sums over the Fermi surface are at 300 K, without spin–orbit coupling. The plasma frequency is Drude's, unscreened. All electrons are taken to have one mean free path λ, which isn't calculated. Correlations that make electrons heavier are left out."], "values": {"plasma_frequency_eV": 1.73, "rms_fermi_velocity_1e5_m_per_s": 4.04, "resistivity_times_mean_free_path_1e-16_ohm_m2": 68.5, "lowest_plasma_frequency_eV": 0.31, "highest_plasma_frequency_eV": 2.67, "resistivity_times_mean_free_path_along_best_axis_1e-16_ohm_m2": 30.3, "resistivity_times_mean_free_path_along_worst_axis_1e-16_ohm_m2": null}, "structure": {"cell": {"a": 7.376, "b": 16.755, "c": 7.213}, "sites": [["Cs", "8j", 0.232, 0.1712, 0], ["Na", "4a", 0, 0, 0.25], ["Ge", "4b", 0.5, 0, 0.25], ["Sb", "8j", 0.2118, 0.4103, 0]], "relaxed_in": "r²SCAN+rVV10", "starting_structure": "a calculated one from the Alexandria database"}, "ground_state": {"method": "r²SCAN+rVV10", "program": "dft", "energy_above_hull_meV_per_atom": 36, "magnetic_order": "none"}, "notes_on_the_results": {"notes": ["The plasma frequency is 2.67 eV along c, 1.33 along a and 0.31 along b, with a root mean square of 1.73. On their own k-mesh, these sums have 0.26 states per eV and atom at the Fermi level.", "The resistivity times λ is 30.3 × 10⁻¹⁶ Ω m² along c, 98.3 along a and 1700 along b, with a harmonic mean of 68.5. A product of over 999 isn't given as a value, since it is only rough, and the k-mesh's noise can make it far too low."]}, "run_times": {"this_property": ["r²SCAN+rVV10 single point with band energies, 9 runs (12 atoms, 120 k-points): from 12 s (bands at 93 k-points) to 2.1 min (bands at 1,352 k-points) on 16 vCPUs, summing to 7.2 min.", "BoltzTraP2, band interpolation and Boltzmann transport, 5 runs (12 atoms, 2 bands): from 2 s (258 irreducible k-points) to 8 s (1,352 irreducible k-points) on 4 vCPUs (AMD EPYC), summing to 19 s.", "Together these used 1.9 vCPU-hours."]}}